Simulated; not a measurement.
{"formula": "Ca3Y3MgSe8", "space_group": "R-3m", "property": "optical response and colour of a metal", "method": {"name": "r²SCAN+rVV10", "program": "dft", "known_error": "In our tests on 21 metals, its reflectance near 633 nm missed the measured one by 4 percentage points in the median, but by 19 to 28 in copper, TiN and AuAl₂, and in an earlier test by 38 in VN."}, "notes": ["The spectrum is that of independent particles, without local fields or spin–orbit coupling. The free electrons' damping isn't calculated, but taken as 0.1 eV. The transitions between bands are smeared by 0.1 eV, and their lifetimes, which would smooth peaks and dips, are left out.", "A reflectance is a flat surface's at normal incidence, and the colour is that of its mirror reflection in daylight. They and ε are means over polarisations. The film is free-standing and has that mean ε, and the sunlight is AM1.5G. The sphere is far smaller than the wavelength, and a value for a range is a mean over photon energy.", "The lowest plasmon is taken as the first energy at which ε₁ rises through zero with an ε₂ under 2, or under 5 if that zero is sharp. The strongest peak of energy loss can lie far higher."], "structure": {"cell": {"a": 8.12, "c": 20.27}, "sites": [["Ca", "9d", 0.5, 0, 0.5], ["Y", "9e", 0.5, 0, 0], ["Mg", "3a", 0, 0, 0], ["Se", "6c", 0, 0, 0.2515], ["Se", "18h", 0.1629, 0.8371, 0.0785]], "relaxed_in": "r²SCAN+rVV10", "starting_structure": "a calculated one from the Alexandria database"}, "values": {"unscreened_plasma_energy_of_free_electrons_eV": 2.52, "least_unscreened_plasma_energy_over_polarisations_eV": 2.43, "polarisation_of_plasmon_and_onset": "none, as they are those of the mean ε", "lowest_plasmon_eV": 1.02, "interband_onset_eV": 3.17, "width_of_clear_window_above_plasmon_eV": 2.15, "reflectance_percent": {"450 nm": 20, "550 nm": 17, "633 nm": 14, "650 nm": 13}, "permittivity_at_633_nm": {"ε1": 4.8, "ε2": 0.22}, "interband_ε2": {"0.5 eV": 0.11, "0.75 eV": 0.03, "1 eV": 0.01, "1.25 eV": 0.23, "1.5 eV": 0.74, "2 eV": 0.13, "3 eV": 0.42, "5 eV": 5.2}, "colour_CIELAB": {"L*": 47, "a*": -1, "b*": -7, "C*": 7}, "sunlight_absorbed_by_an_opaque_piece_percent": 78, "daylight_through_a_10_nm_film_percent": 91, "width_of_hyperbolic_range_eV": 0.0, "absorption_of_a_small_sphere_in_water_um2_per_um3": {"400 to 700 nm": 0.97, "700 to 1350 nm": 3.4}, "mean_interband_ε2_from_800_to_2500_nm": 0.23}, "ground_state": {"method": "r²SCAN+rVV10", "program": "dft", "energy_above_hull_meV_per_atom": 31, "magnetic_order": "none"}, "notes_on_the_results": {"notes": ["The free electrons' plasma energy is 2.52 eV (2.6 across c and 2.4 along c). With the transitions between bands, the lowest plasmon lies at 1.02 eV, where the mean ε₁ rises through zero and ε₂, with the free electrons' part, is 0.61. By axis, the lowest plasmons are: 1.03 eV across c and 1.00 eV along c.", "Up to 8 eV, the mean ε₂ of the transitions between bands has local peaks of 0.88 at 1.4 eV, 8.1 at 4.0 eV and 9.1 at 6.2 eV. It first reaches 1 at 3.17 eV. It stays under 1 from the plasmon up to 3.17 eV, which is a clear window of 2.15 eV.", "Between 0.5 and 5 eV, a small sphere of it in water absorbs with its most prominent peak at 0.83 eV, where its cross-section for each volume is 69 μm² per μm³ and ε is −3.5 + 1.2i for the polarisation that absorbs most. The sphere's plasmon needs ε₁ near −3.5 and a small ε₂.", "The remaining notes are on the crystal's structure and ground state.", "The ground state's Fermi level lies about 0.5 eV above a gap of about 1.6 eV, with 1 electron between them for every 15 atoms."]}, "run_times": {"this_property": ["r²SCAN+rVV10 single point with independent-particle optics (15 atoms, 196 k-points, 239 bands, k·p interpolation between the k-points): 75 s on 16 vCPUs (Intel Xeon)."]}}